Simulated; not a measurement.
{"formula": "Ba2ScZrS6", "space_group": "P2_1/c", "property": "plasma frequency and Fermi velocity", "method": {"name": "r²SCAN+rVV10", "program": "The DFT code and BoltzTraP2 26.3.1", "known_error": "In our tests on 28 metals, its plasma frequencies missed the measured ones by 13% in the median and were mostly too high, most of all in the magnets Fe and FeSn, at 1.7 and 2.6 times the measured."}, "notes": ["BoltzTraP2 interpolated the bands from 324 irreducible k-points. The sums over the Fermi surface are at 300 K, without spin–orbit coupling. The plasma frequency is Drude's, unscreened. All electrons are taken to have one mean free path λ, which isn't calculated. Correlations that make electrons heavier are left out."], "structure": {"cell": {"a": 7.038, "b": 7.065, "c": 12.218, "beta": 125.16}, "sites": [["Ba", "4e", 0.2426, 0.0329, 0.7496], ["Sc", "2a", 0, 0, 0], ["Zr", "2d", 0.5, 0, 0.5], ["S", "4e", 0.1929, 0.2189, 0.4743], ["S", "4e", 0.2564, 0.7188, 0.4747], ["S", "4e", 0.2991, 0.0023, 0.25]], "relaxed_in": "r²SCAN+rVV10", "starting_structure": "a calculated one from the Alexandria database"}, "values": {"plasma_frequency_eV": 1.73, "rms_fermi_velocity_1e5_m_per_s": 1.86, "resistivity_times_mean_free_path_1e-16_ohm_m2": 32.1, "lowest_plasma_frequency_eV": 1.71, "highest_plasma_frequency_eV": 1.75, "resistivity_times_mean_free_path_along_best_axis_1e-16_ohm_m2": 30.5, "resistivity_times_mean_free_path_along_worst_axis_1e-16_ohm_m2": 33.5}, "ground_state": {"method": "r²SCAN+rVV10", "program": "dft", "energy_above_hull_meV_per_atom": 88, "magnetic_order": "none"}, "notes_on_the_results": {"notes": ["The plasma frequency is 1.75 eV along b, 1.72 at 19° from the normal to the ab plane and 1.71 at 19° from a, with a root mean square of 1.73. On their own k-mesh, these sums have 0.82 states per eV and atom at the Fermi level.", "The resistivity times λ is 30.5 × 10⁻¹⁶ Ω m² along b, 32.4 at 7° from a and 33.5 at 7° from the normal to the ab plane, with a harmonic mean of 32.1."]}, "run_times": {"this_property": ["r²SCAN+rVV10 single point with band energies, 5 runs (20 atoms, 96 k-points): from 17 s (bands at 48 k-points) to 67 s (bands at 320 k-points) on 16 vCPUs, summing to 3.3 min.", "BoltzTraP2, band interpolation and Boltzmann transport, 3 runs (20 atoms, 10 bands): from 2 s (48 irreducible k-points) to 4 s (324 irreducible k-points) on 4 vCPUs (AMD EPYC), summing to 9 s.", "Together these used 53 vCPU-minutes."]}}